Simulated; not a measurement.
{"formula": "Hf2Ti4TaNb2", "space_group": "P-1", "property": "optical response and colour of a metal", "method": {"name": "r²SCAN", "program": "dft", "known_error": "In our tests on 21 metals, its reflectance near 633 nm missed the measured one by 4 percentage points in the median, but by 19 to 28 in copper, TiN and AuAl₂, and in an earlier test by 38 in VN."}, "notes": ["The spectrum is that of independent particles, without local fields or spin–orbit coupling. The free electrons' damping isn't calculated, but taken as 0.1 eV. The transitions between bands are smeared by 0.1 eV, and their lifetimes, which would smooth peaks and dips, are left out.", "A reflectance is a flat surface's at normal incidence, and the colour is that of its mirror reflection in daylight. They and ε are means over polarisations. The film is free-standing and has that mean ε, and the sunlight is AM1.5G. The sphere is far smaller than the wavelength, and a value for a range is a mean over photon energy.", "The lowest plasmon is taken as the first energy at which ε₁ rises through zero with an ε₂ under 2, or under 5 if that zero is sharp. The strongest peak of energy loss can lie far higher. Over 8 eV ε₁ often grazes zero, so the plasmon can be many eV wide, and another zero could have counted. Its energy hasn't been tested against measurement."], "structure": {"cell": {"a": 5.141, "b": 5.292, "c": 7.276, "alpha": 81.16, "beta": 74.45, "gamma": 62.45}, "sites": [["Hf", "2i", 0.2994, 0.3543, 0.0559], ["Ti", "2i", 0.2545, 0.9078, 0.3185], ["Ti", "2i", 0.3419, 0.6777, 0.6746], ["Ta", "1a", 0, 0, 0], ["Nb", "2i", 0.1798, 0.2673, 0.6122]], "relaxed_in": "r²SCAN", "starting_structure": "a calculated one from the Alexandria database"}, "values": {"unscreened_plasma_energy_of_free_electrons_eV": 2.33, "least_unscreened_plasma_energy_over_polarisations_eV": 1.83, "polarisation_of_plasmon_and_onset": "in the direction in which the crystal conducts best", "lowest_plasmon_eV": 18.69, "interband_onset_eV": null, "reflectance_percent": {"450 nm": 58, "550 nm": 59, "633 nm": 60, "650 nm": 60}, "permittivity_at_633_nm": {"ε1": 1.6, "ε2": 31}, "interband_ε2": {"0.5 eV": 82, "0.75 eV": 56, "1 eV": 43, "1.25 eV": 38, "1.5 eV": 36, "2 eV": 30, "3 eV": 19, "5 eV": 9.3}, "colour_CIELAB": {"L*": 81, "a*": 0, "b*": 1, "C*": 1}, "sunlight_absorbed_by_an_opaque_piece_percent": 39, "daylight_through_a_10_nm_film_percent": 15, "width_of_hyperbolic_range_eV": 0.0, "absorption_of_a_small_sphere_in_water_um2_per_um3": {"400 to 700 nm": 11, "700 to 1350 nm": 3.7}, "mean_interband_ε2_from_800_to_2500_nm": 48}, "ground_state": {"method": "r²SCAN", "program": "dft", "energy_above_hull_meV_per_atom": 86, "magnetic_order": "none"}, "notes_on_the_results": {"notes": ["The free electrons' plasma energy is 2.33 eV (2.9 at 24° from b, 2.1 at 47° from a and 1.8 at 36° from c). The plasmon is given for light polarised in the direction in which the crystal conducts best. That polarisation's ε₁ first rises through zero at 0.71 eV, but with an ε₂ of 59 that is too damped to count as a plasmon. The lowest zero that is sharp, or has little loss, is the plasmon at 18.69 eV.", "For light polarised in the direction in which the crystal conducts best, the ε₂ of the transitions between bands is already over 1 at 0.3 eV, the lowest energy that is looked at, so no onset is given. A clear window, in which it stays under 1 just above the plasmon, is looked for only where the plasmon lies under 5 eV.", "At 633 nm, by axis, ε is −0.67 + 31i at 57° from a, 0.83 + 33i at 24° from b and 4.6 + 29i at 37° from c. Depending on the polarisation, the reflectance runs from 57 to 61%, a contrast of 4 points.", "The absorption of a small sphere of it in water has no strong, clear peak between 0.5 and 5 eV, but rises to 56 μm² per μm³ by 5 eV. The sphere's plasmon needs ε₁ near −3.5 and a small ε₂.", "From 0.3 eV, the lowest energy that is looked at, to 0.77 eV, ε₁ is negative for one polarisation and positive for another, and that is the widest of several such stretches. But to count as hyperbolic it has to be larger in size than ε₂ in both, and no such range is 0.05 eV wide. Within that stretch it comes nearest at 0.40 eV, where ε is −31 + 97i at 30° from b and 27 + 95i at 18° from c."]}, "run_times": {"this_property": ["r²SCAN single point with independent-particle optics (9 atoms, 400 k-points, 165 bands, k·p interpolation between the k-points): 62 s on 16 vCPUs (AMD EPYC)."]}}